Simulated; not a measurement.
{"formula": "Y4Fe2InGe4", "space_group": "C2/m", "property": "orbital make-up of the electronic states", "method": {"name": "r²SCAN, with Löwdin's projections of the states", "program": "our DFT code", "known_error": "In our tests on 61 crystals, our DFT code and VASP agreed within 0.05 eV on a centre and 1 point on a share nine times in ten, but another choice of orbitals often changes a share by 10 to 60% of itself, and typically moves a centre by 0.1 eV, or by 0.3 for an early metal's d and 0.7 for a metal's p."}, "notes": ["Our DFT code projects the states on free atoms' orbitals, made orthogonal by Löwdin's method, and our own script averages over energy, so counts and shares are approximate.", "A shell's centre is the mean energy of the middle 80% of its filled states, over all its element's atoms, and its marks are the means around their 10% and 90% points. Its count includes its share of the bonds, so a formally empty shell has one too.", "Energies are from the Fermi level, and states are counted down to −12 eV, or −17 for Y 4d, In 5s, In 5p, Ge 4s and Ge 4p. A shell may have gaps between its marks, so its centre is a mean and needn't be a level. Weight in a distant band can pull a mark far out, and the centre too.", "Densities of states are of both spins, and are converged to about 5%, except beside narrow peaks and in dips. Those at the Fermi level are averaged over about 0.1 eV, so beside a steep edge they take in its tail.", "The rest of the states lies in shells that aren't named, such as most elements' outer s, or in no orbital, as between the atoms. Most metals' empty p shells aren't projected on, so their neighbours' counts and shares take in part of that weight.", "The d shell of Y is wide enough to take in part of the neighbours' states, so its weight in the filled states and at the Fermi level can be too high.", "These states are calculated without spin–orbit coupling, which would split In 5p.", "The remaining notes are on the crystal's structure and ground state.", "r²SCAN puts the magnetic metals Cr, Fe and Co too low in energy beside many of their compounds, so one that has been made can seem unstable, most of all where that element is among its competing phases.", "r²SCAN can give a metal moments that are too large, or that the real one lacks, and can choose the wrong order."], "structure": {"cell": {"a": 15.742, "b": 4.14, "c": 7.169, "beta": 105.93}, "sites": [["Y", "4i", 0.3462, 0, 0.0787], ["Y", "4i", 0.4195, 0, 0.6372], ["Fe", "4i", 0.2265, 0, 0.598], ["In", "2a", 0, 0, 0], ["Ge", "4i", 0.0684, 0, 0.6477], ["Ge", "4i", 0.1943, 0, 0.2355]], "relaxed_in": "r²SCAN", "starting_structure": "a calculated one, made by putting other elements into a structure from the Materials Project or the Crystallography Open Database and relaxing it with the learned potential PET-OMat"}, "values": {"filled_shells": {"Y 4d": {"electrons_per_atom": 2.2, "centre_eV": -2.48, "lower_mark_eV": -7.5, "upper_mark_eV": -0.5}, "Fe 3d": {"electrons_per_atom": 6.7, "centre_eV": -2.76, "lower_mark_eV": -4.2, "upper_mark_eV": -0.7}, "In 5s": {"electrons_per_atom": 1.1, "centre_eV": -6.06, "lower_mark_eV": -9.0, "upper_mark_eV": -2.7}, "In 5p": {"electrons_per_atom": 2.1, "centre_eV": -2.91, "lower_mark_eV": -8.1, "upper_mark_eV": -0.8}, "Ge 4s": {"electrons_per_atom": 1.3, "centre_eV": -8.98, "lower_mark_eV": -10.4, "upper_mark_eV": -5.5}, "Ge 4p": {"electrons_per_atom": 3.1, "centre_eV": -2.87, "lower_mark_eV": -5.3, "upper_mark_eV": -1.1}}, "states_at_the_fermi_level_per_eV_per_atom": 0.38, "mean_states_per_eV_per_atom_in_ranges_from_the_fermi_level": {"−1.5 to 0 eV": 0.56, "−0.3 to 0 eV": 0.35, "0 to 0.3 eV": 0.4, "0 to 1.5 eV": 0.62}, "shares_at_the_fermi_level_percent": {"Y 4d": 41, "Fe 3d": 33, "Ge 4p": 15, "In 5p": 4, "In 5s": 2, "Ge 4s": 1, "the rest": 5}, "states_at_the_fermi_level_per_eV_per_atom_of_its_element": {"Y 4d": 0.43, "Fe 3d": 0.69, "In 5s": 0.09, "In 5p": 0.16, "Ge 4s": 0.011, "Ge 4p": 0.16}}, "ground_state": {"method": "r²SCAN", "program": "our DFT code", "energy_above_hull_meV_per_atom": 11, "magnetic_order": "ferromagnetic"}, "notes_on_the_results": {"notes": ["Within 1.5 eV of the Fermi level the density of states, per eV and atom and averaged over about 0.1 eV, is highest (0.85) at −0.90 eV. Within 1.5 eV of the Fermi level it is lowest (0.34) at −0.15 eV."]}, "run_times": {"this_property": ["Our DFT code, r²SCAN single point with density of states (11 atoms, 405 k-points, 2,890-point k-mesh for the density of states, spin-polarised): 3.5 min on 16 vCPUs (AMD EPYC)."]}}